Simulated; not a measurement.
{"formula": "Fe14NiIr", "space_group": "Cmmm", "property": "orbital make-up of the electronic states", "method": {"name": "r²SCAN, with Löwdin's projections of the states", "program": "our DFT code", "known_error": "In our tests on 61 crystals, our DFT code and VASP agreed within 0.05 eV on a centre and 1 point on a share nine times in ten, but another choice of orbitals often changes a share by 10 to 60% of itself, and typically moves a centre by 0.1 eV, or by 0.3 for an early metal's d and 0.7 for a metal's p."}, "notes": ["Our DFT code projects the states on free atoms' orbitals, made orthogonal by Löwdin's method, and our own script averages over energy, so counts and shares are approximate.", "A shell's centre is the mean energy of the middle 80% of its filled states, over all its element's atoms, and its marks are the means around their 10% and 90% points. Its count includes its share of the bonds, so a formally empty shell has one too.", "Energies are from the Fermi level, and states are counted down to −12 eV. A shell may have gaps between its marks, so its centre is a mean and needn't be a level. Weight in a distant band can pull a mark far out, and the centre too.", "Densities of states are of both spins, and are converged to about 5%, except beside narrow peaks and in dips. Those at the Fermi level are averaged over about 0.1 eV, so beside a steep edge they take in its tail.", "The rest of the states lies in shells that aren't named, such as most elements' outer s, or in no orbital, as between the atoms. Most metals' empty p shells aren't projected on, so their neighbours' counts and shares take in part of that weight.", "These states are calculated without spin–orbit coupling, which would split Ir 5d.", "The remaining notes are on the crystal's structure and ground state.", "r²SCAN puts the magnetic metals Cr, Fe and Co too low in energy beside many of their compounds, so one that has been made can seem unstable, most of all where that element is among its competing phases.", "The magnetic orders were compared without spin–orbit coupling, which is strong on Ir, and can change which is lowest.", "r²SCAN can give a metal moments that are too large, or that the real one lacks, and can choose the wrong order."], "structure": {"cell": {"a": 5.745, "b": 8.192, "c": 8.121}, "sites": [["Fe", "2a", 0, 0, 0], ["Fe", "2b", 0.5, 0, 0], ["Fe", "4e", 0.25, 0.25, 0], ["Fe", "4f", 0.25, 0.25, 0.5], ["Fe", "8n", 0, 0.2498, 0.2489], ["Fe", "8o", 0.2529, 0, 0.2451], ["Ni", "2c", 0.5, 0, 0.5], ["Ir", "2d", 0, 0, 0.5]], "relaxed_in": "r²SCAN", "starting_structure": "a calculated one from the Alexandria database"}, "values": {"filled_shells": {"Fe 3d": {"electrons_per_atom": 6.7, "centre_eV": -2.5, "lower_mark_eV": -4.6, "upper_mark_eV": -0.8}, "Ni 3d": {"electrons_per_atom": 8.7, "centre_eV": -2.99, "lower_mark_eV": -4.7, "upper_mark_eV": -1.7}, "Ir 5d": {"electrons_per_atom": 8.1, "centre_eV": -3.56, "lower_mark_eV": -5.6, "upper_mark_eV": -1.1}}, "states_at_the_fermi_level_per_eV_per_atom": 0.48, "mean_states_per_eV_per_atom_in_ranges_from_the_fermi_level": {"−1.5 to 0 eV": 1.25, "−0.3 to 0 eV": 0.59, "0 to 0.3 eV": 0.43, "0 to 1.5 eV": 0.59}, "shares_at_the_fermi_level_percent": {"Fe 3d": 80, "Ir 5d": 3, "Ni 3d": 3, "the rest": 14}, "states_at_the_fermi_level_per_eV_per_atom_of_its_element": {"Fe 3d": 0.43, "Ni 3d": 0.19, "Ir 5d": 0.26}}, "ground_state": {"method": "r²SCAN", "program": "our DFT code", "energy_above_hull_meV_per_atom": 8, "magnetic_order": "ferromagnetic"}, "notes_on_the_results": {"notes": ["Within 1.5 eV of the Fermi level the density of states, per eV and atom and averaged over about 0.1 eV, is highest (1.69) at −1.20 eV. Within 1.5 eV of the Fermi level it is lowest (0.39) at +0.70 eV."]}, "run_times": {"this_property": ["Our DFT code, r²SCAN single point with density of states (16 atoms, 320 k-points, 1,568-point k-mesh for the density of states, spin-polarised): 3.0 min on 16 vCPUs (Intel Xeon)."]}}